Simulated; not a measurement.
{"formula": "ScIn7", "space_group": "Fm-3m", "property": "plasma frequency and Fermi velocity", "method": {"name": "r²SCAN", "program": "The DFT code and BoltzTraP2 26.3.1", "known_error": "In our tests on 28 metals, its plasma frequencies missed the measured ones by 13% in the median and were mostly too high, most of all in the magnets Fe and FeSn, at 1.7 and 2.6 times the measured."}, "notes": ["BoltzTraP2 interpolated the bands from 4495 irreducible k-points. The sums over the Fermi surface are at 300 K, without spin–orbit coupling. The plasma frequency is Drude's, unscreened. All electrons are taken to have one mean free path λ, which isn't calculated. Correlations that make electrons heavier are left out."], "values": {"plasma_frequency_eV": 6.57, "rms_fermi_velocity_1e5_m_per_s": 8.92, "resistivity_times_mean_free_path_1e-16_ohm_m2": 11.1}, "structure": {"cell": {"a": 9.237}, "sites": [["Sc", "4a", 0, 0, 0], ["In", "4b", 0.5, 0.5, 0.5], ["In", "24d", 0, 0.25, 0.25]], "relaxed_in": "r²SCAN", "starting_structure": "a calculated one from the Alexandria database"}, "ground_state": {"method": "r²SCAN", "program": "dft", "energy_above_hull_meV_per_atom": 59, "magnetic_order": "none"}, "notes_on_the_results": {"notes": ["On their own k-mesh, these sums have 0.51 states per eV and atom at the Fermi level."]}, "run_times": {"this_property": ["r²SCAN single point with band energies, 3 runs (8 atoms, 6×6×6 k-mesh): from 9 s (bands at 20 k-points) to 16 s (bands at 104 k-points) on 4 vCPUs (AMD EPYC), summing to 37 s.", "r²SCAN single point with band energies, 11 runs (8 atoms, 6×6×6 k-mesh): from 8 s (bands at 256 k-points) to 43 s (bands at 2,247 k-points) on 16 vCPUs (AMD EPYC), summing to 3.8 min.", "BoltzTraP2, band interpolation and Boltzmann transport, 6 runs (8 atoms): from 9 s (5 bands, 104 irreducible k-points) to 42 s (5 bands, 1,661 irreducible k-points) on 4 vCPUs (AMD EPYC), summing to 1.8 min.", "BoltzTraP2, band interpolation and Boltzmann transport (8 atoms, 5 bands, 4,495 irreducible k-points): 3.8 min on 32 vCPUs (AMD EPYC).", "Together these used 3.2 vCPU-hours."]}}